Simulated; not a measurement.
{"formula": "Ba6Si2HBr3", "space_group": "C2/m", "property": "band gap", "method": {"name": "HSE06, without phonons or spin–orbit coupling, but for the values that name the coupling", "program": "dft", "known_error": "In our tests on 27 semiconductors to which it gave under 1 eV, HSE06 missed the measured gap by 0.2 eV on average."}, "notes": ["HSE06's band edges were sought on its k-mesh, at points where the ground state's bands lie at or near their edges, and where its own levels pointed to a narrower gap. So a place that symmetry doesn't fix is usually taken from those bands, and is only rough.", "The change that spin–orbit coupling makes to the gap is from HSE06 made self-consistent with it.", "Coordinates of k are in the reciprocal axes of the conventional cell."], "values": {"band_gap_eV": 0.45, "gap_type": "indirect", "valence_top_at": "near k = (0.65, 0, −0.36)", "conduction_bottom_at": "zone-boundary point k = (0, 1, 0)", "least_direct_gap_eV": 0.61, "least_direct_gap_at": "zone-boundary point k = (0, 1, 0)", "band_gap_with_spin_orbit_eV": 0.45, "least_direct_gap_with_spin_orbit_eV": 0.61}, "structure": {"cell": {"a": 8.115, "b": 14.056, "c": 8.329, "beta": 108.82}, "sites": [["Ba", "4i", 0.2635, 0, 0.781], ["Ba", "8j", 0.2427, 0.1687, 0.2223], ["Si", "4g", 0, 0.3329, 0], ["H", "2a", 0, 0, 0], ["Br", "2d", 0, 0.5, 0.5], ["Br", "4h", 0, 0.1645, 0.5]], "relaxed_in": "r²SCAN+rVV10", "starting_structure": "a calculated one from the Alexandria database"}, "ground_state": {"method": "r²SCAN+rVV10", "program": "dft", "energy_above_hull_meV_per_atom": 74, "band_gap_eV": 0.16, "magnetic_order": "none"}, "run_times": {"this_property": ["HSE06 single point with band energies, 2 runs (12 atoms, 36 k-points, bands at 5 k-points): 11 to 12 s each on 32 vCPUs (AMD EPYC).", "HSE06 single point with band energies, 2 runs (12 atoms, 8 k-points, bands at 5 k-points): 10 to 17 s each on 16 vCPUs (Intel Xeon).", "r²SCAN+SOC single point with band energies (12 atoms, 3×3×3 k-mesh, with a search for the band edges over many further k-points): 33 s on 16 vCPUs (Intel Xeon).", "HSE06+SOC single point with band energies, 2 runs (12 atoms, 8 k-points): 54 s (bands at 5 k-points) and 2.3 min (bands at 2 k-points) on 16 vCPUs.", "r²SCAN single point, 2 runs (12 atoms): 5 s (3×3×3 k-mesh) and 14 s (100 k-points) on 4 vCPUs (AMD EPYC).", "r²SCAN single point with band energies, 2 runs (12 atoms, 63 k-points): 5 s (bands at 38 k-points) and 20 s (bands at 86 k-points) on 16 vCPUs.", "Together these used 88 vCPU-minutes."]}}